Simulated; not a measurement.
{"formula": "K3Al2Bi3", "space_group": "Cmcm", "property": "refractive index and optical absorption", "method": {"name": "r²SCAN with spin–orbit coupling, by independent particles, with the shift that would give HSE06's gap without the coupling, and without excitons, local fields or phonons", "program": "dft", "known_error": "In our tests it missed 15 measured gaps of compounds of Tl, Pb or Bi by 0.4 eV on average, mostly too low, and eight refractive indices were 4% too high."}, "notes": ["Each transition is smeared by 0.1 eV, which limits how well an onset is placed.", "The remaining notes are on the crystal's structure and ground state.", "The ground state's two gaps alone don't show whether spin–orbit coupling has inverted the bands.", "Without spin–orbit coupling, the gap in r²SCAN+rVV10 of a compound of Pb, Bi or Po can be far wider than the real one, as it is in PbTe and Bi₂Te₃.", "With spin–orbit coupling a gap in r²SCAN+rVV10 is usually too narrow, unless the bands are inverted, so it needn't be nearer the real one than the gap without."], "caution": "Some of these results are doubtful; see the notes after them.", "structure": {"cell": {"a": 21.192, "b": 7.866, "c": 6.866}, "sites": [["K", "4c", 0, 0.1468, 0.25], ["K", "8g", 0.1774, 0.8221, 0.25], ["Al", "8e", 0.4177, 0, 0], ["Bi", "4c", 0, 0.6974, 0.25], ["Bi", "8g", 0.1532, 0.3071, 0.25]], "relaxed_in": "r²SCAN+rVV10", "starting_structure": "a guess, made by putting other elements into another crystal's structure, and relaxing or resizing it with learned potentials"}, "values": {"refractive_index_at_long_wavelengths": 3.27, "electronic_permittivity": 10.7, "refractive_index_at_589_nm": 3.51, "refractive_index_at_589_nm_by_polarisation": {"along a": 3.52, "along b": 3.25, "along c": 3.82}, "birefringence_at_long_wavelengths": 0.843, "birefringence_at_589_nm": 0.491, "abbe_number": null, "onset_of_direct_absorption_at_1_per_μm_eV": 0.83, "onset_above_band_gap_eV": 0.22, "onset_of_direct_absorption_at_10_per_μm_eV": 1.44, "direct_absorption_at_589_nm_per_μm": 31, "efficiency_of_an_ideal_solar_cell_0.5_μm_thick_by_direct_absorption_percent": 16.5}, "ground_state": {"method": "r²SCAN+rVV10", "program": "dft", "energy_above_hull_meV_per_atom": 0, "magnetic_order": "none"}, "notes_on_the_results": {"notes": ["Every transition is moved up by 0.20 eV, which without the coupling would make the least direct gap 0.80 eV, as in HSE06. The coupling narrows r²SCAN's least direct gap by 0.01 eV, to 0.58 eV, which the shift makes 0.78 eV. It narrows r²SCAN's band gap by 0.19 eV, and the same change turns the 0.80 eV in HSE06 into 0.61 eV.", "The absorption at 589 nm is rough: near that height above the edge, a sum on this k-mesh without the coupling is up to 20% off the converged absorption. The absorption that is given below without the coupling is the converged one.", "Some polarisation reaches 1 per μm at 0.78 eV, and at 1.02 eV all of them do, a spread of 0.24 eV. By axis, it is first reached at 0.93 eV along a, 1.02 eV along b and 0.78 eV along c.", "Up to 8 eV, the mean ε₂, smoothed by 0.1 eV, has peaks of 9.8 at 2.1 eV and 11 at 3.1 eV.", "Light of 589 nm lies above the direct gap, so the index there is the real part of a complex one, which we haven't tested and which can change fast with the wavelength. The mean index doesn't rise from 656 nm to 486, where it is 3.70 and 3.21, so it has no Abbe number.", "Sunlight (AM1.5G) offers 61.9 mA/cm² above the band gap of 0.61 eV, of which a film 500 nm thick on a mirror, with no reflection at its front, absorbs 53.5 by direct transitions. With only the radiative loss of a perfect absorber with that gap, a film's efficiency would be 16.5%.", "Without the coupling, by the same functional and shift, absorption would reach 1 per μm at 0.91 eV, which is 0.11 eV above its band gap of 0.80 eV; the spread between polarisations would be 0.70 eV; at 589 nm the absorption would be 22 per μm and the index 3.81; a film's efficiency would be 23.8%.", "The remaining notes are on the crystal's structure and ground state.", "The crystal's relaxation began in space group P2_1/m with 16 atoms in the primitive cell, and ended within 0.03 Å of the higher symmetry of space group Cmcm.", "Learned potentials relaxed some other structures of this formula and put them higher, and DFT didn't calculate them, so one may still be lower."]}, "run_times": {"this_property": ["r²SCAN single point (16 atoms, 18 k-points): 17 s on 4 vCPUs (Intel Xeon).", "r²SCAN single point (16 atoms, 72 k-points): 6 s on 16 vCPUs (AMD EPYC).", "r²SCAN single point with band energies, 3 runs (16 atoms, 48 k-points): from 8 s (bands at 11 k-points) to 14 s (bands at 89 k-points) on 16 vCPUs, summing to 34 s.", "HSE06 single point with band energies (16 atoms, 24 k-points, bands at 5 k-points): 25 s on 32 vCPUs (AMD EPYC).", "r²SCAN+SOC single point with band energies (16 atoms, 24 k-points, with a search for the band edges over many further k-points): 19 s on 16 vCPUs (AMD EPYC).", "r²SCAN+SOC ground state and band symmetries (16 atoms, 4×4×4 k-mesh): 1.7 min on 16 vCPUs (AMD EPYC).", "r²SCAN+SOC single point with independent-particle optics (16 atoms, 48 k-points, 384-point k-mesh for the optics, 350 bands): 12 min on 16 vCPUs (Intel Xeon).", "r²SCAN single point with independent-particle optics, 2 runs (16 atoms, 175 bands): 33 s (72 k-points, 36-point k-mesh for the optics, k·p interpolation between the k-points) and 56 s (48 k-points, 384-point k-mesh for the optics) on 16 vCPUs.", "Together these used 4.7 vCPU-hours."]}}